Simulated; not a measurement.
{"formula": "Hf2MoSb", "space_group": "P4/mmm", "property": "Mössbauer parameters", "of": {"nucleus": "121Sb"}, "method": {"name": "r²SCAN", "program": "dft", "known_error": "In our tests its isomer shifts missed 16 measured ones by 0.5 mm/s on average, and its quadrupole couplings missed 83 measured ones of various elements, three of them Sb's, by 10% in the median."}, "notes": ["The parameters are for atoms at rest. Velocities are for the γ ray of 37.13 keV. The coupling is eQVzz, for the ground level's tabulated quadrupole moment Q of −543 mb (Stone, IAEA, INDC(NDS)-0833, 2021).", "The hyperfine field rests on the calculated magnetic order, leaves out its orbital and dipolar parts, and isn't given as a value. At Sb in Pd₂MnSb it was 15% too large (Phys. Rev. C 13, OSTI 7362589).", "The isomer shift is against InSb, from the density at the nucleus by a straight line that is fitted to the measured shifts of 16 sites. In our tests that line put InSb itself at +0.47 mm/s, and not at zero. How well it ranks similar crystals hasn't been tested.", "Spin–orbit coupling is left out, which can move the gradients at and beside Hf and Sb. In our tests it moved some heavy elements' by next to nothing, and Bi's in Bi₂Se₃ by over half.", "The gradients are those of the magnetic state, whose order, uneven filling of the orbitals or slight distortion can give a site a gradient or an asymmetry that the structure's symmetry forbids."], "caution": "The crystal's structure or ground state is in some doubt; see the notes after the results.", "values": {"sites": {"Sb": {"isomer_shift_mm_per_s": 2.27, "quadrupole_coupling_mm_per_s": -5.08, "Vzz_1e21_V_per_m2": 11.6, "asymmetry": 0, "Vzz_axis": "along c (towards a neighbouring Mo)", "contact_hyperfine_field_T": null}}}, "structure": {"cell": {"a": 3.598, "c": 6.122}, "sites": [["Hf", "2g", 0, 0, 0.2399], ["Mo", "1c", 0.5, 0.5, 0], ["Sb", "1d", 0.5, 0.5, 0.5]], "relaxed_in": "r²SCAN", "starting_structure": "a calculated one from the Alexandria database"}, "ground_state": {"method": "r²SCAN", "program": "dft", "energy_above_hull_meV_per_atom": 80, "magnetic_order": "ferromagnetic", "kind_of_order_is_decided_in_this_method": false}, "notes_on_the_results": {"notes": ["At Sb the calculation gives a contact hyperfine field of −4.3 T, counted as positive along the crystal's net spin moment.", "By Löwdin's projections, Sb's valence shell holds 1.43 s and 3.64 p electrons, of which the p orbital along the axis of Vzz holds 1.17 electrons, and the two across it 1.24 each on average. These counts move charge from anions to cations, so they compare only between sites with like neighbours, and to about 0.03 electron. In our tests an imbalance of under 0.2 electron followed the gradient poorly. In a few test crystals an s electron was worth about −19 mm/s of shift, and a p electron +1.", "The remaining notes are on the crystal's structure and ground state.", "The magnetic order is undecided, since the lowest states are too close to rank with confidence. DFT often gives a metal weak moments that the real one lacks, so this one's may not be real."]}, "run_times": {"this_property": ["r²SCAN single point with electric field gradients, 2 runs (4 atoms, spin-polarised): 54 s (5,054 k-points) and 1.9 min (12,584 k-points) on 16 vCPUs (Intel Xeon).", "r²SCAN single point (4 atoms, 2,700 k-points, spin-polarised): 2.4 min on 4 vCPUs (Intel Xeon).", "Together these used 54 vCPU-minutes."]}}